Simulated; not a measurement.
{"material": "amorphous InGaZnO₄", "defect": "Sr in place of Zn", "method": "These results are calculated by density functional theory, in the hybrid HSE06 unless a key names another functional. The film is modelled by 6 periodic cells, with no surface, which were chosen from 8 for a low energy and a wide gap. First the learned potential PET-MAD-S 1.6 quenched them from the melt at about 60 K/ps, with springs to keep hot anions from pairing. r²SCAN then aged each by keeping whichever of over 100 local disturbances lowered it, and r²SCAN+rVV10 relaxed it to zero stress. Plain r²SCAN then relaxed its atoms once more. Each site is a random Zn atom of a cell. The film only relaxes about the defect, and isn't melted or annealed with it, so an impurity that was there during growth may be bonded otherwise. Our plane-wave PAW DFT code relaxed each charge at fixed volume and spin, first in r²SCAN (500 eV) from distorted starts and from the neighbouring charges' structures, and then in HSE06 (450 eV) from the best of those, at the k-point (¼, ¼, ¼), with Γ too for the band edges. Spin–orbit coupling and zero-point motion are left out. Charged cells have Kumagai and Oba's correction, and vertical levels that of Gake et al., both in our own code, with the film's dielectric constants from perturbation theory in r²SCAN, at Γ in one to three of its cells.", "known_error": "In our tests, mostly on vacancies, H and main-group guests in oxides and nitrides, a site's thermodynamic level in HSE06 moved by 0.05 eV in VASP at the same structures (root mean square), by 0.2 in a cell four times as large, and by 0.2 with 60% more starts, which moved a mean of six sites by 0.1. Most hardly moved, and a few by 1 eV or more. Those starts moved HSE06's vertical levels by 0.4 eV, and formation energies in both HSE06 and r²SCAN by 0.2, apart from two sites in Si₃N₄. Where we compared them, HSE06's gaps of such cells lay from about 1.5 eV under measured ones (SiO₂ and AlN) to about 1 over (Nb₂O₅), so whether a level near an edge is in a real film's gap isn't settled.", "check_against_measurements": "In HSE06, eleven vertical levels in amorphous oxides were 0.9 eV from measured absorption, photoemission and detrapping energies (root mean square), which misses our bar of 0.6, though an absorption also has the attraction that these leave out. The error in a change was 1.2 eV, against 2.1 for predicting none. HSE06's thermodynamic levels in two silicate glasses failed against redox potentials in melts: under 80% of pairs were in order, and changes were worse than predicting none. A melt compensates each charge and these cells don't, and the errors follow the defect's charge, by about 1 eV for each unit.", "definitions": "A level is the Fermi level at which two relaxed charges are equal in energy, whatever barrier lies between them. A vertical level keeps the atoms of its first charge, and has no attraction between electron and hole. Each method's edges are its own highest filled and lowest empty levels of the same cell with nothing added. They can be tail states, and they and the film's own traps can lie on the miscoordinated atoms that a fast quench leaves. U is the level at which a charge gains an electron less that at which it loses one. It is given only at sites where every carrier is on or beside the defect, and the spin on the Sr changes in both steps with no bond between anions made or broken, so its mean needn't be the difference of the mean levels. A carrier counts as spread if under about half of it lies in a sphere of 15 atoms' volume. So small a cell can't hold a shallow, hydrogen-like state. A state with no unpaired electron is spin-restricted. Each method has its own state of each charge, which is the lowest that it found, except that one with a spread carrier has to be 0.7 eV lower to count, and one with a carrier trapped elsewhere 0.5 eV. Charges that weren't tried can be lower, as the film itself can trap further carriers. A bond is any contact within 0.45 Å of the covalent radii's sum that no third atom bridges at over 80°. Formation energies have the Fermi level at the method's own valence edge, and exchange atoms with fcc Sr and hcp Zn. They leave out what the glass itself gained, where undoing the defect shows a gain. If the Sr held all the change, its formal valence would be the charge plus 2. An atom's spin or share is that in its Voronoi cell.", "charges_tried": ["+1", "0", "−1"], "site": "4 of 6", "place_angstrom": [6.83, 1.35, 2.84], "bonds_of_the_Zn_that_was_there_in_r2scan": "O at 1.90, O at 1.94, O at 2.03, O at 2.03 Å", "the_host_cells_atoms_by_number_of_bonds_in_r2scan": {"Ga": {"4": 9, "5": 5, "6": 1}, "In": {"5": 5, "6": 10}, "O": {"3": 24, "4": 36}, "Zn": {"4": 11, "5": 4}}, "structure_before_relaxing_made_from_the_r2scan_host": {"lattice_angstrom": [[10.903, -0.011, -0.027], [-0.012, 10.698, -0.102], [-0.027, -0.1, 10.955]], "positions_angstrom": {"Ga1": [5.69, 5.49, 4.15], "Ga2": [9.83, 1.01, 4.79], "Ga3": [9.52, 4.23, 11.1], "Ga4": [4.11, -0.54, 3.29], "Ga5": [3.78, 9.61, 0.17], "Ga6": [2.34, 6.7, 9.95], "Ga7": [9.78, 8.36, 5.24], "Ga8": [8.16, 7.44, -0.08], "Ga9": [10.02, 4.22, 5.88], "Ga10": [1.46, 1.82, 6.13], "Ga11": [1.55, 4.39, 7.52], "Ga12": [-0.01, 6.71, 0.47], "Ga13": [7.14, 2.9, 5.71], "Ga14": [5.01, 8.21, 5.47], "Ga15": [5.27, 1.11, 8.09], "In16": [8.59, 1.51, 8.51], "In17": [2.72, 9.09, 8.07], "In18": [6.26, 4.55, 12.26], "In19": [7.21, 10.22, 10.59], "In20": [3.75, 6.66, 1.92], "In21": [1.58, 0.93, 1.96], "In22": [7.14, 10.53, 5.3], "In23": [9.68, 1.56, 0.81], "In24": [7.26, 4.57, 8.95], "In25": [11.16, 9.44, 10.3], "In26": [0.88, 8.36, 2.6], "In27": [9.12, 5.59, 3.28], "In28": [4.13, 5.8, 7.1], "In29": [4.2, 4.17, -1.23], "In30": [3.87, 2.98, 3.33], "O31": [9.85, 7.59, 10.16], "O32": [3.21, 2.49, 10.66], "O33": [10.76, 5.06, 7.33], "O34": [8.02, 0.63, 1.49], "O35": [9.54, 3.87, 1.92], "O36": [7.96, 1.67, 4.49], "O37": [6.08, 3.6, 10.45], "O38": [9.01, 0.54, 6.68], "O39": [3.69, 0.23, 8.37], "O40": [5.23, 7.38, 3.78], "O41": [9.3, 10.7, 9.89], "O42": [10.69, 9.85, 1.39], "O43": [1.63, 2.57, 7.81], "O44": [3.7, 7.79, 6.78], "O45": [4.45, 4.93, 2.85], "O46": [3.91, 9.66, 4.97], "O47": [2.21, 10.51, 0.02], "O48": [7.72, 8.63, 1.25], "O49": [5.56, 3.63, 4.93], "O50": [2.52, 4.99, 6.0], "O51": [9.61, 8.48, 7.1], "O52": [2.04, 9.99, 3.12], "O53": [8.32, 4.37, 5.25], "O54": [5.74, 2.71, 2.07], "O55": [2.07, 6.73, 3.03], "O56": [0.3, 5.04, -0.19], "O57": [-0.04, 4.95, 4.36], "O58": [3.71, 8.11, 9.82], "O59": [3.05, 5.4, 11.16], "O60": [10.59, 1.43, 3.07], "O61": [8.25, 6.23, 7.98], "O62": [0.65, 8.06, 4.85], "O63": [8.11, 5.48, 10.88], "O64": [6.79, 0.59, 8.94], "O65": [1.24, 7.59, 8.7], "O66": [5.65, 6.68, 0.85], "O67": [0.68, 2.01, 0.3], "O68": [3.73, 1.06, 2.41], "O69": [1.96, 3.17, 2.44], "O70": [5.79, 6.15, 5.9], "O71": [6.55, 8.85, 6.33], "O72": [7.79, 3.18, 7.49], "O73": [5.41, 5.67, 8.77], "O74": [10.7, 2.55, 5.58], "O75": [2.7, 5.26, 8.66], "O76": [1.02, 10.36, 8.58], "O77": [4.71, 2.93, 8.02], "O78": [8.9, 2.84, 10.13], "O79": [7.13, 5.43, 2.98], "O80": [0.73, 0.15, 5.84], "O81": [7.06, 8.27, 9.62], "O82": [9.15, 9.87, 4.26], "O83": [2.93, 2.13, 5.09], "O84": [6.08, 10.27, 3.39], "O85": [8.66, 7.05, 4.75], "O86": [10.09, 7.01, 2.05], "O87": [5.94, 1.32, 6.31], "O88": [4.17, 8.82, 1.79], "O89": [1.47, 7.77, 0.44], "O90": [5.23, 10.69, 0.02], "Zn91": [7.69, 8.19, 7.76], "Zn92": [10.29, 6.86, 8.16], "Zn93": [1.55, 6.1, 4.72], "Zn94": [0.2, 3.35, 3.21], "Zn95": [1.78, 3.77, 0.58], "Zn96": [10.51, 10.23, 7.29], "Zn97": [5.43, 7.18, 9.97], "Zn98": [4.33, 2.7, 6.2], "Zn99": [8.96, 9.74, 2.29], "Zn100": [1.98, 9.57, 5.04], "Zn101": [7.74, 6.07, 6.13], "Zn102": [2.18, 1.23, 9.48], "Zn103": [4.72, 1.74, 0.7], "Zn104": [6.16, 8.3, 2.34], "Sr105": [6.83, 1.35, 2.84]}}, "gap_in_hse06_ev": 2.78, "gap_in_r2scan_ev": 1.63, "levels": [{"charges": "+1/0", "above_valence_edge_in_hse06_ev": 0.55, "below_conduction_edge_in_hse06_ev": 2.24, "above_valence_edge_in_r2scan_ev": 0.0, "notes_on_hse06": ["Here a carrier lies mainly on the film's atoms beyond the defect's first neighbours at charge +1, in a trap that the film has anyway or that the defect made."]}, {"charges": "0/−1", "above_valence_edge_in_hse06_ev": null, "below_conduction_edge_in_hse06_ev": null, "notes_on_hse06": ["Here there is no value, as a carrier is spread over the cell at charge −1."]}], "states_in_hse06": [{"charge": "+1", "unpaired_electrons": 1, "carriers": "some trapped elsewhere in the film", "lowest_of_the_charges_tried_at_fermi_levels": "below 0.55 eV", "formation_energy_in_r2scan_ev": -2.66, "correction_included_in_hse06_ev": 0.26, "bonds_of_the_added_Sr": "O at 2.31, O at 2.37, O at 2.40, O at 2.61, O at 2.66, O at 2.72 Å", "atoms_with_most_spin": [{"atom": "O67", "spin": 0.62, "from_the_added_atom_angstrom": 4.9, "bonds": "In at 2.05, Zn at 2.11, In at 2.17 Å"}, {"atom": "O69", "spin": 0.34, "from_the_added_atom_angstrom": 5.5, "bonds": "Zn at 1.96, Zn at 1.97, In at 2.17, In at 2.38 Å"}], "other_minima": [{"uncorrected_energy_over_this_in_hse06_ev": 0.11, "unpaired_electrons": 1}], "unpaired_electrons_tried_in_either_method": [1], "starts": {"HSE06": 4, "r²SCAN": 24}, "largest_force_ev_per_angstrom": 0.035, "relaxed_positions_of_atoms_that_moved_over_0.15_angstrom": {"Ga2": [9.92, 0.95, 4.93], "In18": [6.21, 4.78, 11.97], "In19": [7.08, 10.2, 10.67], "In21": [1.52, 0.82, 2.09], "In23": [9.76, 1.24, 0.62], "In24": [7.23, 4.73, 8.8], "In25": [11.26, 9.33, 10.26], "In30": [3.72, 3.06, 3.27], "O32": [3.11, 2.52, 10.5], "O35": [9.32, 3.86, 1.99], "O36": [8.13, 1.64, 4.72], "O37": [6.2, 3.65, 10.26], "O38": [9.13, 0.52, 6.8], "O41": [9.46, 10.6, 9.77], "O45": [4.01, 5.08, 3.4], "O49": [5.72, 3.37, 4.72], "O54": [5.19, 3.17, 1.73], "O55": [1.87, 6.67, 2.87], "O66": [5.55, 6.79, 0.9], "O67": [0.7, 2.15, 0.58], "O69": [1.77, 3.17, 2.33], "O70": [5.81, 5.78, 5.97], "O76": [1.17, 10.33, 8.57], "O78": [9.08, 2.67, 10.21], "O79": [7.01, 5.16, 2.91], "O86": [9.97, 7.03, 1.96], "Zn93": [1.56, 6.0, 4.6], "Zn94": [0.02, 3.3, 3.2], "Zn95": [1.87, 3.91, 0.5], "Zn98": [4.47, 2.56, 6.06], "Zn102": [2.33, 1.25, 9.21], "Zn103": [4.49, 1.71, 0.69], "Sr105": [7.26, 2.46, 2.74]}}, {"charge": "0", "unpaired_electrons": 0, "lowest_of_the_charges_tried_at_fermi_levels": "above 0.55 eV", "formation_energy_in_r2scan_ev": -2.66, "bonds_of_the_added_Sr": "O at 2.34, O at 2.38, O at 2.41, O at 2.48, O at 2.64, O at 2.81 Å", "unpaired_electrons_tried_in_either_method": [0], "starts": {"HSE06": 2, "r²SCAN": 10}, "largest_force_ev_per_angstrom": 0.036, "relaxed_positions_of_atoms_that_moved_over_0.15_angstrom": {"Ga5": [3.82, 9.52, 0.31], "Ga8": [8.57, 7.51, 0.12], "Ga12": [0.68, 6.2, 1.16], "Ga14": [5.05, 8.36, 5.51], "In16": [8.43, 1.56, 8.45], "In18": [6.35, 4.69, 12.01], "In23": [9.69, 1.45, 0.38], "In24": [7.26, 4.73, 8.8], "In25": [11.32, 9.2, 10.31], "In26": [0.72, 8.46, 2.57], "In30": [3.6, 3.13, 3.27], "O31": [9.91, 7.71, 9.95], "O32": [3.16, 2.47, 10.45], "O34": [8.08, 0.7, 1.33], "O36": [8.09, 1.66, 4.62], "O37": [6.24, 3.64, 10.26], "O40": [5.37, 7.34, 3.98], "O41": [9.21, 10.71, 9.65], "O44": [3.87, 7.83, 6.85], "O45": [3.93, 5.17, 3.5], "O47": [2.28, 10.43, 0.14], "O49": [5.67, 3.36, 4.64], "O54": [5.08, 3.25, 1.68], "O55": [1.73, 6.54, 2.7], "O56": [0.38, 4.92, -0.07], "O64": [6.65, 0.72, 9.06], "O65": [1.4, 7.59, 8.67], "O67": [0.72, 1.82, 0.2], "O68": [3.82, 1.09, 2.55], "O69": [1.78, 3.1, 2.32], "O70": [5.85, 5.67, 6.01], "O78": [9.06, 2.91, 10.0], "O79": [7.0, 5.23, 2.95], "O81": [7.17, 8.26, 9.74], "O84": [6.06, 10.12, 3.54], "O86": [10.01, 6.91, 1.83], "O88": [4.15, 8.73, 1.96], "O90": [5.26, 10.66, 0.26], "Zn91": [7.8, 8.22, 7.88], "Zn93": [1.55, 5.98, 4.59], "Zn94": [0.01, 3.26, 3.14], "Zn95": [1.75, 3.55, 0.41], "Zn96": [10.46, 10.22, 7.46], "Zn97": [5.56, 7.23, 10.06], "Zn98": [4.44, 2.63, 6.03], "Zn99": [8.93, 9.96, 2.31], "Zn103": [4.45, 1.69, 0.65], "Zn104": [6.24, 8.29, 2.49], "Sr105": [6.55, 1.7, 2.79]}}, {"charge": "−1", "unpaired_electrons": 1, "carriers": "some spread over the cell", "bonds_of_the_added_Sr": "O at 2.31, O at 2.36, O at 2.40, O at 2.58, O at 2.72, O at 2.72 Å", "atoms_with_most_spin": [{"atom": "In17", "spin": 0.04, "from_the_added_atom_angstrom": 8.1, "bonds": "O at 2.06, O at 2.08, O at 2.16, O at 2.19, O at 2.24 Å"}], "unpaired_electrons_tried_in_either_method": [1], "starts": {"HSE06": 2, "r²SCAN": 17}, "largest_force_ev_per_angstrom": 0.01, "relaxed_positions_of_atoms_that_moved_over_0.15_angstrom": {"Ga2": [9.93, 0.96, 4.94], "Ga5": [3.78, 9.52, 0.29], "Ga8": [8.52, 7.5, 0.06], "Ga12": [0.67, 6.2, 1.19], "In18": [6.23, 4.8, 11.95], "In23": [9.79, 1.29, 0.34], "In24": [7.26, 4.74, 8.82], "In25": [11.32, 9.14, 10.29], "In26": [0.65, 8.49, 2.57], "In30": [3.7, 3.09, 3.26], "O31": [9.92, 7.64, 9.96], "O34": [8.08, 0.72, 1.3], "O35": [9.37, 3.88, 1.96], "O36": [8.12, 1.66, 4.69], "O37": [6.22, 3.65, 10.26], "O40": [5.37, 7.34, 3.92], "O41": [9.22, 10.63, 9.6], "O42": [10.6, 9.89, 1.26], "O45": [3.98, 5.14, 3.44], "O49": [5.7, 3.38, 4.67], "O54": [5.23, 3.2, 1.75], "O55": [1.72, 6.56, 2.73], "O56": [0.36, 4.88, 0.0], "O64": [6.67, 0.73, 9.07], "O65": [1.38, 7.57, 8.67], "O66": [5.55, 6.81, 0.94], "O67": [0.78, 1.86, 0.21], "O69": [1.82, 3.14, 2.36], "O70": [5.82, 5.74, 5.98], "O77": [4.7, 2.98, 7.88], "O78": [9.07, 2.83, 10.07], "O79": [7.01, 5.17, 2.9], "O86": [10.01, 6.93, 1.86], "O88": [4.11, 8.77, 1.95], "O90": [5.23, 10.61, 0.17], "Zn94": [0.06, 3.28, 3.18], "Zn95": [1.83, 3.58, 0.46], "Zn96": [10.46, 10.2, 7.47], "Zn98": [4.45, 2.62, 6.03], "Zn99": [8.87, 9.98, 2.31], "Sr105": [7.32, 2.48, 2.68]}}]}